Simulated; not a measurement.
{"formula": "LaAuZn", "space_group": "Pnma", "property": "orbital make-up of the electronic states", "method": {"name": "r²SCAN, with Löwdin's projections of the states", "program": "our DFT code", "known_error": "In our tests on 61 crystals, our DFT code and VASP agreed within 0.05 eV on a centre and 1 point on a share nine times in ten, but another choice of orbitals often changes a share by 10 to 60% of itself, and typically moves a centre by 0.1 eV, or by 0.3 for an early metal's d and 0.7 for a metal's p."}, "notes": ["Our DFT code projects the states on free atoms' orbitals, made orthogonal by Löwdin's method, and our own script averages over energy, so counts and shares are approximate.", "A shell's centre is the mean energy of the middle 80% of its filled states, over all its element's atoms, and its marks are the means around their 10% and 90% points. Its count includes its share of the bonds, so a formally empty shell has one too.", "In our tests against measurement (in arXiv:1505.05245 and arXiv:2007.11150), r²SCAN put the d states of Zn and Cd 1.6 to 3.2 eV too high.", "Energies are from the Fermi level, and states are counted down to −12 eV, or −17 for La 5d and Zn 3d. A shell may have gaps between its marks, so its centre is a mean and needn't be a level. Weight in a distant band can pull a mark far out, and the centre too.", "Densities of states are of both spins, and are converged to about 5%, except beside narrow peaks and in dips. Those at the Fermi level are averaged over about 0.1 eV, so beside a steep edge they take in its tail.", "The rest of the states lies in shells that aren't named, such as most elements' outer s, or in no orbital, as between the atoms. Most metals' empty p shells aren't projected on, so their neighbours' counts and shares take in part of that weight.", "The d shell of La is wide enough to take in part of the neighbours' states, so its weight in the filled states and at the Fermi level can be too high.", "The f shell of La is empty in the free atom, so its count is mixed in from other states, and its weight in the filled states and at the Fermi level depends much on the projection.", "These states are calculated without spin–orbit coupling, which would split Au 5d."], "caution": "The crystal's structure or ground state is in some doubt; see the notes after the results.", "structure": {"cell": {"a": 7.397, "b": 4.644, "c": 7.961}, "sites": [["La", "4c", 0.0084, 0.25, 0.2159], ["Au", "4c", 0.2831, 0.25, 0.9126], ["Zn", "4c", 0.1938, 0.25, 0.581]], "relaxed_in": "r²SCAN", "starting_structure": "a calculated one from the Open Quantum Materials Database"}, "values": {"filled_shells": {"La 5d": {"electrons_per_atom": 2.5, "centre_eV": -2.33, "lower_mark_eV": -5.9, "upper_mark_eV": -0.3}, "La 4f": {"electrons_per_atom": 0.2, "centre_eV": -1.78, "lower_mark_eV": -5.4, "upper_mark_eV": -0.2}, "Au 5d": {"electrons_per_atom": 9.6, "centre_eV": -4.96, "lower_mark_eV": -5.9, "upper_mark_eV": -4.3}, "Zn 3d": {"electrons_per_atom": 9.9, "centre_eV": -7.44, "lower_mark_eV": -7.6, "upper_mark_eV": -7.0}}, "states_at_the_fermi_level_per_eV_per_atom": 0.5, "mean_states_per_eV_per_atom_in_ranges_from_the_fermi_level": {"−1.5 to 0 eV": 0.5, "−0.3 to 0 eV": 0.6, "0 to 0.3 eV": 0.63, "0 to 1.5 eV": 0.72}, "shares_at_the_fermi_level_percent": {"La 5d": 53, "La 4f": 8, "Au 5d": 3, "the rest": 36}, "states_at_the_fermi_level_per_eV_per_atom_of_its_element": {"La 5d": 0.79, "La 4f": 0.11, "Au 5d": 0.048, "Zn 3d": 0.005}}, "ground_state": {"method": "r²SCAN", "program": "our DFT code", "energy_above_hull_meV_per_atom": 0, "magnetic_order": "none"}, "notes_on_the_results": {"notes": ["Within 1.5 eV of the Fermi level the density of states, per eV and atom and averaged over about 0.1 eV, is highest (1.02) at +0.35 eV. Within 1.5 eV of the Fermi level it is lowest (0.18) at the lower end of that range.", "The remaining notes are on the crystal's structure and ground state.", "Learned potentials relaxed some other structures of this formula and put them higher, and DFT didn't calculate them, so one may still be lower."]}, "run_times": {"this_property": ["Our DFT code, r²SCAN single point with density of states (12 atoms, 200 k-points, 1,134-point k-mesh for the density of states): 41 s on 16 vCPUs (AMD EPYC)."]}}